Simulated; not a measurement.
{"formula": "C15H13N3O2", "space_group": "P-1", "property": "spin–orbit splittings at the band edges", "method": {"name": "r²SCAN with spin–orbit coupling", "program": "dft", "known_error": "In our tests on 11 semiconductors with no atom heavier than tellurium, r²SCAN's split-off energies were typically 5% under the measured ones (in Carrier and Wei, arXiv:cond-mat/0403409), while its gaps are usually too narrow, and its spin splittings have had only one test against measurement (Sakano et al., arXiv:1205.3005)."}, "notes": ["The bands, and so the gap, were made self-consistent with spin–orbit coupling, with no atom moved.", "The crystal has an inversion, which with time reversal keeps every level twofold, so no band's spins are split.", "Coordinates of k are in the reciprocal axes of the conventional cell.", "The remaining notes are on the crystal's structure and ground state.", "In a crystal of molecules, the gap in r²SCAN+rVV10 was typically 35 to 45% narrower than by G₀W₀ in our tests."], "structure": {"cell": {"a": 6.506, "b": 8.821, "c": 11.244, "alpha": 103.58, "beta": 102.76, "gamma": 93.43}, "sites": [["C", "2i", 0.0089, 0.4565, 0.2992], ["C", "2i", 0.1402, 0.7668, 0.8735], ["C", "2i", 0.2043, 0.0106, 0.881], ["C", "2i", 0.2306, 0.7718, 0.1001], ["C", "2i", 0.2288, 0.1537, 0.8511], ["C", "2i", 0.2407, 0.8956, 0.4136], ["C", "2i", 0.2514, 0.0051, 0.008], ["C", "2i", 0.2784, 0.8507, 0.5264], ["C", "2i", 0.3002, 0.2886, 0.9492], ["C", "2i", 0.3208, 0.1383, 0.1064], ["C", "2i", 0.34, 0.8256, 0.3213], ["C", "2i", 0.3445, 0.2809, 0.0746], ["C", "2i", 0.4169, 0.7398, 0.5458], ["C", "2i", 0.4804, 0.7161, 0.3392], ["C", "2i", 0.4803, 0.3254, 0.5468], ["H", "2i", 0.0326, 0.5836, 0.3158], ["H", "2i", 0.0563, 0.5546, 0.8966], ["H", "2i", 0.0924, 0.5757, 0.6431], ["H", "2i", 0.1626, 0.4141, 0.3271], ["H", "2i", 0.1376, 0.9842, 0.3962], ["H", "2i", 0.1922, 0.1586, 0.7533], ["H", "2i", 0.2007, 0.9001, 0.6], ["H", "2i", 0.3204, 0.402, 0.9288], ["H", "2i", 0.3539, 0.1326, 0.2034], ["H", "2i", 0.37, 0.4101, 0.5312], ["H", "2i", 0.3963, 0.3884, 0.149], ["H", "2i", 0.4442, 0.705, 0.6337], ["H", "2i", 0.4447, 0.3362, 0.7348], ["O", "2i", 0.1882, 0.6323, 0.0863], ["O", "2i", 0.303, 0.8783, 0.2116], ["N", "2i", 0.09, 0.6108, 0.8332], ["N", "2i", 0.1355, 0.863, 0.8004], ["N", "2i", 0.2102, 0.8445, 0.003]], "relaxed_in": "r²SCAN+rVV10", "starting_structure": "a measured one from the Crystallography Open Database"}, "values": {"r²SCAN_gap_without_the_coupling_eV": 3.22, "r²SCAN_gap_with_the_coupling_eV": 3.23, "valence_top_at": "near k = (−0.48, 0.48, 0.11)", "conduction_bottom_at": "zone-boundary point k = (0.5, 0.5, −0.5)", "valence_spin_splitting_meV": 0, "valence_spin_splitting_coefficient_α_eV_Å": 0, "conduction_spin_splitting_meV": 0, "conduction_spin_splitting_coefficient_α_eV_Å": 0}, "ground_state": {"method": "r²SCAN+rVV10", "program": "dft", "energy_above_hull_meV_per_atom": 199, "magnetic_order": "none"}, "notes_on_the_results": {"notes": ["Without the coupling, neither edge is a threefold level that lies clear of the other bands, so no split-off energy is given."]}, "run_times": {"this_property": ["r²SCAN single point, 2 runs (66 atoms): 6 s (16 k-points) and 17 s (72 k-points) on 16 vCPUs (AMD EPYC).", "r²SCAN single point with band energies, 2 runs (66 atoms, 16 k-points): 13 s (bands at 29 k-points) and 17 s (bands at 82 k-points) on 16 vCPUs (AMD EPYC).", "r²SCAN+SOC single point with band energies (66 atoms, 16 k-points, with a search for the band edges over many further k-points): 21 s on 16 vCPUs (AMD EPYC).", "Together these used 20 vCPU-minutes."]}}